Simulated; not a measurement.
{"material": "KTa₀.₂₅Sb₀.₇₅O₃/Sr₀.₅Pb₀.₅Zr₀.₅Hf₀.₅O₃ on BaSn₀.₂₅Ti₀.₇₅O₃(001)", "family": "junctions of perovskite oxides", "design": {"substrate": "BaSn0.25Ti0.75O3", "face": "001", "first": "KTa0.25Sb0.75O3", "second": "Sr0.5Pb0.5Zr0.5Hf0.5O3"}, "junction": "KTa₀.₂₅Sb₀.₇₅O₃/Sr₀.₅Pb₀.₅Zr₀.₅Hf₀.₅O₃ on BaSn₀.₂₅Ti₀.₇₅O₃(001)", "structure": "perovskite", "substrate": "BaSn₀.₂₅Ti₀.₇₅O₃", "face": "(001)", "method": {"program": "dft", "version": "0.2.0 for most permittivities and relaxations of superlattices", "settings": "PAW at 520 eV. Each layer is relaxed in r²SCAN as a strained bulk crystal. Its band edges are those of a dielectric-dependent hybrid, which is PBE0 with its share of exact exchange set once to the inverse of the layer's electronic permittivity in r²SCAN. r²SCAN adds the shifts from a finer k-mesh and from spin–orbit coupling. The potentials at the atoms of an r²SCAN superlattice line up the two layers, whose middles are held while the interfaces relax, and the barriers are the mean of its two interfaces'."}, "check_against_measurements": {"summary": "The barrier for holes was compared with five measured junctions (Schafranek et al., 2011; Treske et al., 2015; Baniecki et al., 2017; Kim et al., 2019; Hoffmann et al., 2026), which are too few for a verdict. Two of the five are photoemission values that their authors think 0.3 and 0.4 eV too small, and two more junctions were left out since laboratories disagree. Its mean error was 0.58 eV in a value, more than the measured values' mean size of 0.34 eV, and 0.43 eV in a change between two junctions, which beats predicting no change (0.73 eV) only through one of the five. Two barriers calculated as 1.1 eV were measured as 0.16 and 0.30 eV, and one calculated as −0.54 eV as 0.15 eV. HSE06, which hadn't been chosen beforehand, did better on the same five, with 0.37 eV in a value and 0.16 eV in a change. The barrier for electrons did worse than predicting no change, with a mean error of 1.2 eV on six junctions, whose values were derived from valence offsets and gaps, or from tunnelling fits that their authors call underestimates (Kim et al., 2017 and 2019; Cho et al., 2021). Alloys and the gaps are unchecked.", "properties": {"barrier for holes": {"bar": "missed, with too few cases, an error in a change of 0.43 eV, against a bar of 0.35 and 0.73 for predicting no change, and an error in a value of 0.58 eV, against a bar of 0.17", "least_change_taken_as_resolved": "0.75 eV"}}, "failed": {"barrier for electrons": "an error in a change of 0.83 eV, against a bar of 0.13 and 0.27 for predicting no change"}}, "warnings": "An alloy is one small ordered cell, the interfaces are undoped, and the atoms don't vibrate. Whether a layer could be grown, or would relax its strain, separate or take another structure, is untested. Each bulk layer keeps a centre of inversion, so a ferroelectric is calculated unpolarised. The superlattice's free planes can polarise. In five junctions with a titanate, barring their moves in the plane changed the r²SCAN line-up by up to 0.05 eV. Relaxed in the DFT code's r²SCAN, eleven alloys' lattice constants lay from 0.1% below to 0.8% above the interpolated ones, so an alloy's strains can be out by that much. Two B cations in equal amounts are in rock-salt order, whose gap may be far from a random alloy's. The layers share an AO plane at one interface and a BO₂ plane at the other, and the barriers are the mean of the two. Those planes leave no charge even where the cations' valences differ, so any electron gas is left out.", "definitions": "The barrier for electrons is the second layer's conduction edge less the first's, and that for holes is the first's valence edge less the second's. Of the four methods, the last is the result, and the only one that the check against measurements speaks of. The substrate only sets the lattice in the plane. Strain is positive under tension, against a lattice that in an alloy is interpolated linearly between calculated ones.", "barriers_from_the_first_layer_into_the_second_eV": {"r²SCAN": {"electrons": 3.214, "holes": -0.94}, "HSE06": {"electrons": 3.4, "holes": -1.349}, "dielectric-dependent hybrid": {"electrons": 3.314, "holes": -1.476}, "that hybrid with spin–orbit coupling": {"electrons": 2.957, "holes": -1.485}}, "calculated_alignment": "staggered (type II)", "layers": [{"material": "KTa₀.₂₅Sb₀.₇₅O₃", "is_an_ordered_model_of_an_alloy": true, "strains_along_the_cell_vectors_in_the_plane_percent": [1.44, 1.44], "principal_strains_in_the_plane_percent": [1.44, 1.44], "strain_along_the_growth_percent": -0.63, "mean_bonds_A": {"Ta–O": 2.0, "Sb–O": 2.001}, "mean_B_O_B_angles_degrees": {"in the plane": 180.0, "across the plane": 180.0}, "electronic_permittivity_r2scan": 4.32, "share_of_exact_exchange": 0.231, "orbitals_of_the_edges_r2scan": {"valence": {"O 2p": 1.0}, "conduction": {"O 2s": 0.196, "O 2p": 0.24, "Ta 6s": 0.035, "Sb 5s": 0.505, "K 4s": 0.014}}, "gap_eV": {"r²SCAN": 1.174, "HSE06": 2.143, "dielectric-dependent hybrid": 2.692, "that hybrid with spin–orbit coupling": 2.701}, "structure_before_relaxing_A": {"symbols": ["O", "O", "O", "O", "O", "O", "O", "O", "O", "O", "O", "O", "Ta", "Sb", "Sb", "Sb", "K", "K", "K", "K"], "cell": [[5.697, 0.0, 0.0], [0.0, 5.697, 0.0], [0.0, 0.0, 7.874054]], "positions": [[1.281825, 1.566675, -0.196857], [4.130325, 1.281825, 0.196857], [1.566675, 4.415175, -0.196857], [4.415175, 4.130325, 0.196857], [0.284842, 0.0, 1.968514], [2.563658, 2.8485, 1.968514], [1.281825, 1.566675, 4.133884], [4.130325, 1.281825, 3.74017], [1.566675, 4.415175, 4.133884], [4.415175, 4.130325, 3.74017], [-0.284842, 0.0, 5.905541], [3.133342, 2.8485, 5.905541], [0.0, 0.0, 0.0], [2.8485, 2.8485, 0.0], [0.0, 0.0, 3.937027], [2.8485, 2.8485, 3.937027], [2.8485, 0.0, 1.968514], [0.0, 2.8485, 1.968514], [2.8485, 0.0, 5.905541], [0.0, 2.8485, 5.905541]]}, "structure_after_relaxing_A": {"symbols": ["O", "O", "O", "O", "O", "O", "O", "O", "O", "O", "O", "O", "Ta", "Sb", "Sb", "Sb", "K", "K", "K", "K"], "cell": [[5.697, 0.0, 0.0], [-0.0, 5.697, 0.0], [-5e-06, 1e-06, 7.891771]], "positions": [[1.422546, 1.422494, 7.891715], [4.274474, 1.422518, 2.1e-05], [1.42252, 4.274484, 7.89175], [4.274448, 4.274508, 5.6e-05], [3.1e-05, 7.4e-05, 1.976828], [2.848344, 2.848483, 1.976088], [1.425135, 1.424988, 3.946003], [4.272029, 1.425151, 3.94583], [1.424965, 4.27185, 3.945941], [4.271859, 4.272013, 3.945768], [5.696964, -7.2e-05, 5.914943], [2.84865, 2.848518, 5.915683], [-0.0, -0.0, -0.0], [2.8485, 2.8485, -0.0], [-3e-06, 1e-06, 3.945885], [2.848497, 2.848501, 3.945885], [2.84846, 5.7e-05, 1.983611], [-6.7e-05, 2.848509, 1.983529], [2.848534, -5.6e-05, 5.90816], [6.1e-05, 2.848492, 5.908242]]}}, {"material": "Sr₀.₅Pb₀.₅Zr₀.₅Hf₀.₅O₃", "is_an_ordered_model_of_an_alloy": true, "strains_along_the_cell_vectors_in_the_plane_percent": [-2.0, -2.0], "principal_strains_in_the_plane_percent": [-2.0, -2.0], "strain_along_the_growth_percent": 1.71, "mean_bonds_A": {"Zr–O": 2.09, "Hf–O": 2.075}, "mean_B_O_B_angles_degrees": {"in the plane": 154.5, "across the plane": 161.6}, "electronic_permittivity_r2scan": 4.97, "share_of_exact_exchange": 0.201, "orbitals_of_the_edges_r2scan": {"valence": {"O 2p": 0.75, "Pb 6s": 0.242}, "conduction": {"O 2s": 0.006, "O 2p": 0.018, "Zr 4d": 0.547, "Hf 5d": 0.385, "Pb 6p": 0.042}}, "gap_eV": {"r²SCAN": 3.448, "HSE06": 4.195, "dielectric-dependent hybrid": 4.53, "that hybrid with spin–orbit coupling": 4.173}, "structure_before_relaxing_A": {"symbols": ["O", "O", "O", "O", "O", "O", "O", "O", "O", "O", "O", "O", "Zr", "Hf", "Hf", "Zr", "Sr", "Pb", "Sr", "Pb"], "cell": [[5.697, 0.0, 0.0], [0.0, 5.697, 0.0], [0.0, 0.0, 8.32103]], "positions": [[1.281825, 1.566675, -0.208021], [4.130325, 1.281825, 0.208021], [1.566675, 4.415175, -0.208021], [4.415175, 4.130325, 0.208021], [0.284856, 0.0, 2.080258], [2.563644, 2.8485, 2.080258], [1.281825, 1.566675, 4.368537], [4.130325, 1.281825, 3.952494], [1.566675, 4.415175, 4.368537], [4.415175, 4.130325, 3.952494], [-0.284856, 0.0, 6.240773], [3.133356, 2.8485, 6.240773], [0.0, 0.0, 0.0], [2.8485, 2.8485, 0.0], [0.0, 0.0, 4.160515], [2.8485, 2.8485, 4.160515], [2.8485, 0.0, 2.080258], [0.0, 2.8485, 2.080258], [2.8485, 0.0, 6.240773], [0.0, 2.8485, 6.240773]]}, "structure_after_relaxing_A": {"symbols": ["O", "O", "O", "O", "O", "O", "O", "O", "O", "O", "O", "O", "Zr", "Hf", "Hf", "Zr", "Sr", "Pb", "Sr", "Pb"], "cell": [[5.697, 0.0, 0.0], [0.0, 5.697, 0.0], [0.00059, -0.00405, 8.361453]], "positions": [[1.186462, 1.669694, 8.05616], [3.978585, 1.141499, 0.195419], [1.719004, 4.551451, 8.166034], [4.511128, 4.023255, 0.305293], [0.326483, 0.090424, 2.100279], [2.510113, 2.87189, 2.080337], [1.174676, 1.663359, 4.483847], [3.988852, 1.131422, 3.984474], [1.708738, 4.561527, 4.376979], [4.522914, 4.029591, 3.877606], [5.371107, -0.094474, 6.261174], [3.187476, 2.82106, 6.281116], [0.0, 0.0, -0.0], [2.8485, 2.8485, -0.0], [0.000295, -0.002025, 4.180727], [2.848795, 2.846475, 4.180727], [2.875975, -0.138115, 2.089422], [0.013386, 2.745131, 2.090958], [2.821615, 0.134065, 6.272031], [-0.012796, 2.947819, 6.270495]]}}], "superlattice": {"thicknesses_A": {"KTa₀.₂₅Sb₀.₇₅O₃": 21.7, "Sr₀.₅Pb₀.₅Zr₀.₅Hf₀.₅O₃": 27.2}, "atoms_held": [1, 3, 6, 8, 11, 14, 17, 20, 23, 26, 29, 31, 34, 36, 39, 42, 45, 48, 51, 53, 56, 59, 63, 66, 70, 73, 76, 79, 82, 85, 89, 92, 95, 98, 102, 105, 108, 111, 115, 118], "structure_before_relaxing_A": {"symbols": ["O", "O", "O", "O", "O", "O", "O", "O", "O", "O", "O", "O", "O", "O", "O", "O", "O", "O", "O", "O", "O", "O", "O", "O", "O", "O", "O", "O", "O", "O", "O", "O", "O", "Ta", "Ta", "Ta", "Sb", "Sb", "Sb", "Sb", "Sb", "Sb", "Sb", "Sb", "K", "K", "K", "K", "K", "K", "K", "K", "K", "K", "K", "O", "O", "O", "O", "O", "O", "O", "O", "O", "O", "O", "O", "O", "O", "O", "O", "O", "O", "O", "O", "O", "O", "O", "O", "O", "O", "O", "O", "O", "O", "O", "O", "O", "O", "O", "O", "O", "O", "O", "Zr", "Zr", "Zr", "Hf", "Hf", "Hf", "Hf", "Hf", "Hf", "Hf", "Zr", "Zr", "Zr", "Sr", "Sr", "Sr", "Pb", "Pb", "Pb", "Sr", "Sr", "Sr", "Sr", "Pb", "Pb", "Pb"], "cell": [[5.697, 0.0, 0.0], [-0.0, 5.697, 0.0], [0.001904, -0.01316, 48.877092]], "positions": [[1.424455, 1.409333, 48.877037], [1.422546, 1.422494, 7.891715], [1.422541, 1.422495, 15.783486], [4.274469, 1.422519, 7.891792], [4.274464, 1.42252, 15.783563], [1.424429, 4.261323, 48.877072], [1.42252, 4.274484, 7.89175], [1.422515, 4.274485, 15.783521], [4.274443, 4.274509, 7.891827], [4.274438, 4.27451, 15.783598], [5.697031, 7.4e-05, 1.976828], [5.697026, 7.5e-05, 9.868599], [5.697021, 7.6e-05, 17.76037], [2.848344, 2.848483, 1.976088], [2.848339, 2.848484, 9.867859], [2.848334, 2.848485, 17.75963], [1.425135, 1.424988, 3.946003], [1.42513, 1.424989, 11.837774], [1.425125, 1.42499, 19.729545], [4.272029, 1.425151, 3.94583], [4.272024, 1.425152, 11.837601], [4.272019, 1.425153, 19.729372], [1.424965, 4.27185, 3.945941], [1.42496, 4.271851, 11.837712], [1.424955, 4.271852, 19.729483], [4.271859, 4.272013, 3.945768], [4.271854, 4.272014, 11.837539], [4.271849, 4.272015, 19.72931], [5.696964, -7.2e-05, 5.914943], [5.696959, -7.1e-05, 13.806714], [2.84865, 2.848518, 5.915683], [2.848645, 2.848519, 13.807454], [2.84864, 2.84852, 21.699225], [0.0, -0.0, 0.0], [5.696995, 1e-06, 7.891771], [5.69699, 2e-06, 15.783542], [2.848495, 2.848501, 7.891771], [2.84849, 2.848502, 15.783542], [5.696997, 1e-06, 3.945885], [5.696992, 2e-06, 11.837656], [5.696987, 3e-06, 19.729427], [2.848497, 2.848501, 3.945885], [2.848492, 2.848502, 11.837656], [2.848487, 2.848503, 19.729427], [2.84846, 5.7e-05, 1.983611], [2.848455, 5.8e-05, 9.875382], [2.84845, 5.9e-05, 17.767153], [5.696933, 2.848509, 1.983529], [5.696928, 2.84851, 9.8753], [5.696923, 2.848511, 17.767071], [2.848534, -5.6e-05, 5.90816], [2.848529, -5.5e-05, 13.799931], [5.697061, 2.848492, 5.908242], [5.697056, 2.848493, 13.800013], [5.697051, 2.848494, 21.691784], [1.186006, 1.672734, 23.48744], [1.186596, 1.668684, 31.848893], [1.187186, 1.664634, 40.210346], [3.978719, 1.140489, 23.988152], [3.979309, 1.136439, 32.349605], [3.979899, 1.132389, 40.711058], [3.978585, 1.141499, 0.195419], [1.718548, 4.554491, 23.597314], [1.719138, 4.550441, 31.958767], [1.719728, 4.546391, 40.32022], [4.511262, 4.022245, 24.098026], [4.511852, 4.018195, 32.459479], [4.512442, 4.014145, 40.820932], [4.511128, 4.023255, 0.305293], [0.326617, 0.089414, 25.893012], [0.327207, 0.085364, 34.254465], [0.327797, 0.081314, 42.615918], [2.510247, 2.87088, 25.87307], [2.510837, 2.86683, 34.234523], [2.511427, 2.86278, 42.595976], [1.17481, 1.662349, 28.27658], [1.1754, 1.658299, 36.638033], [1.17599, 1.654249, 44.999486], [3.988986, 1.130412, 27.777207], [3.989576, 1.126362, 36.13866], [3.990166, 1.122312, 44.500113], [1.708872, 4.560517, 28.169712], [1.709462, 4.556467, 36.531165], [1.710052, 4.552417, 44.892618], [4.523048, 4.028581, 27.670339], [4.523638, 4.024531, 36.031792], [4.524228, 4.020481, 44.393245], [5.370651, 5.605566, 21.692454], [5.371241, 5.601516, 30.053907], [5.371831, 5.597466, 38.41536], [5.372421, 5.593416, 46.776813], [3.18761, 2.82005, 30.073849], [3.1882, 2.816, 38.435302], [3.18879, 2.81195, 46.796755], [5.697134, -0.00101, 23.792733], [5.697724, -0.00506, 32.154186], [5.698314, -0.00911, 40.515639], [2.848634, 2.84749, 23.792733], [2.849224, 2.84344, 32.154186], [2.849814, 2.83939, 40.515639], [2.8485, 2.8485, -0.0], [5.697429, -0.003035, 27.97346], [5.698019, -0.007085, 36.334913], [5.698609, -0.011135, 44.696366], [2.848929, 2.845465, 27.97346], [2.849519, 2.841415, 36.334913], [2.850109, 2.837365, 44.696366], [2.876109, 5.557875, 25.882155], [2.876699, 5.553825, 34.243608], [2.877289, 5.549775, 42.605061], [0.01352, 2.744121, 25.883691], [0.01411, 2.740071, 34.245144], [0.0147, 2.736021, 42.606597], [2.821159, 0.137105, 21.703311], [2.821749, 0.133055, 30.064764], [2.822339, 0.129005, 38.426217], [2.822929, 0.124955, 46.78767], [5.684338, 2.946809, 30.063228], [5.684928, 2.942759, 38.424681], [5.685518, 2.938709, 46.786134]]}, "structure_after_relaxing_A": {"symbols": ["O", "O", "O", "O", "O", "O", "O", "O", "O", "O", "O", "O", "O", "O", "O", "O", "O", "O", "O", "O", "O", "O", "O", "O", "O", "O", "O", "O", "O", "O", "O", "O", "O", "Ta", "Ta", "Ta", "Sb", "Sb", "Sb", "Sb", "Sb", "Sb", "Sb", "Sb", "K", "K", "K", "K", "K", "K", "K", "K", "K", "K", "K", "O", "O", "O", "O", "O", "O", "O", "O", "O", "O", "O", "O", "O", "O", "O", "O", "O", "O", "O", "O", "O", "O", "O", "O", "O", "O", "O", "O", "O", "O", "O", "O", "O", "O", "O", "O", "O", "O", "O", "Zr", "Zr", "Zr", "Hf", "Hf", "Hf", "Hf", "Hf", "Hf", "Hf", "Zr", "Zr", "Zr", "Sr", "Sr", "Sr", "Pb", "Pb", "Pb", "Sr", "Sr", "Sr", "Sr", "Pb", "Pb", "Pb"], "cell": [[5.697, 0.0, 0.0], [0.0, 5.697, 0.0], [0.001904, -0.01316, 48.877092]], "positions": [[1.441108, 1.338881, 48.643766], [1.422546, 1.422494, 7.891715], [1.418781, 1.42432, 15.77472], [4.274469, 1.422519, 7.891792], [4.272884, 1.423886, 15.794143], [1.379672, 4.29185, 48.656231], [1.42252, 4.274484, 7.89175], [1.419599, 4.275043, 15.775133], [4.274443, 4.274509, 7.891827], [4.273247, 4.274373, 15.795258], [5.752518, 0.006506, 1.954343], [5.697026, 7.5e-05, 9.868599], [5.726622, 0.001751, 17.759673], [2.801988, 2.848447, 2.01432], [2.848339, 2.848484, 9.867859], [2.800471, 2.847456, 17.75673], [1.419971, 1.424339, 3.970793], [1.42513, 1.424989, 11.837774], [1.472908, 1.377779, 19.811666], [4.27869, 1.423572, 3.928918], [4.272024, 1.425152, 11.837601], [4.262666, 1.420819, 19.697579], [1.421093, 4.281633, 3.968559], [1.42496, 4.271851, 11.837712], [1.441207, 4.290903, 19.796425], [4.27906, 4.281125, 3.926707], [4.271854, 4.272014, 11.837539], [4.220843, 4.321106, 19.70441], [5.687856, 0.000984, 5.925141], [5.696959, -7.1e-05, 13.806714], [2.863609, 2.851394, 5.917487], [2.848645, 2.848519, 13.807454], [2.931777, 2.839293, 21.661926], [-0.017837, 0.011097, -0.033035], [5.696995, 1e-06, 7.891771], [5.700179, 0.001133, 15.777054], [2.848495, 2.848501, 7.891771], [2.8461, 2.849495, 15.778459], [5.702445, 0.004367, 3.944722], [5.696992, 2e-06, 11.837656], [5.689047, 0.002014, 19.72516], [2.844959, 2.852562, 3.952309], [2.848492, 2.848502, 11.837656], [2.854911, 2.854082, 19.725057], [2.8519, 0.010738, 1.990222], [2.848455, 5.8e-05, 9.875382], [2.843365, 0.003558, 17.746568], [5.68914, 2.858455, 1.983613], [5.696928, 2.84851, 9.8753], [5.694989, 2.851261, 17.768343], [2.851931, 0.001922, 5.906263], [2.848529, -5.5e-05, 13.799931], [5.695645, 2.85071, 5.906064], [5.697056, 2.848493, 13.800013], [5.696849, 2.868097, 21.73698], [1.186169, 1.668463, 23.719111], [1.186596, 1.668684, 31.848893], [1.183103, 1.666851, 40.236734], [3.983085, 1.126541, 23.851128], [3.979309, 1.136439, 32.349605], [3.973845, 1.129196, 40.703699], [4.344874, 1.435377, -0.060515], [1.748038, 4.568039, 23.645304], [1.719138, 4.550441, 31.958767], [1.718069, 4.549055, 40.331915], [4.505976, 4.027807, 24.034048], [4.511852, 4.018195, 32.459479], [4.510437, 4.016345, 40.809696], [4.257054, 4.367986, -0.056853], [0.259892, 0.051716, 25.892233], [0.327207, 0.085364, 34.254465], [0.289904, 0.070214, 42.625994], [2.576739, 2.876448, 25.865774], [2.510837, 2.86683, 34.234523], [2.537212, 2.861832, 42.597067], [1.175722, 1.660595, 28.257115], [1.1754, 1.658299, 36.638033], [1.10702, 1.713601, 44.903833], [3.974623, 1.113397, 27.788441], [3.989576, 1.126362, 36.13866], [3.962075, 1.07782, 44.567696], [1.712466, 4.561954, 28.144184], [1.709462, 4.556467, 36.531165], [1.751668, 4.588019, 44.853798], [4.540978, 4.009345, 27.726125], [4.523638, 4.024531, 36.031792], [4.568369, 3.974196, 44.515519], [5.585354, 5.68171, 21.653092], [5.379868, 5.60656, 30.057567], [5.371831, 5.597466, 38.41536], [5.525739, 5.66791, 46.807298], [3.18094, 2.817088, 30.075687], [3.1882, 2.816, 38.435302], [3.069072, 2.8142, 46.775229], [5.731303, -0.0131, 23.81895], [5.697724, -0.00506, 32.154186], [5.689588, -0.009815, 40.506842], [2.841121, 2.831894, 23.803014], [2.849224, 2.84344, 32.154186], [2.856256, 2.843292, 40.50911], [2.842034, 2.862451, -0.018698], [5.68868, -0.003228, 27.982151], [5.698019, -0.007085, 36.334913], [5.716905, -0.02378, 44.694651], [2.860936, 2.849295, 27.976199], [2.849519, 2.841415, 36.334913], [2.838707, 2.81926, 44.698629], [2.877607, 5.58166, 25.854767], [2.876699, 5.553825, 34.243608], [2.871001, 5.558395, 42.601821], [0.047345, 2.759868, 25.83072], [0.01411, 2.740071, 34.245144], [0.043167, 2.727163, 42.623143], [2.863098, 0.034608, 21.731809], [2.818511, 0.131071, 30.056204], [2.822339, 0.129005, 38.426217], [2.859403, 0.024159, 46.83322], [5.683675, 2.944556, 30.039547], [5.684928, 2.942759, 38.424681], [5.633239, 2.856591, 46.790683]]}}, "run_times": ["r²SCAN relaxation of a strained layer in the DFT code, 4 runs (20 atoms): 32 to 123 s each on 16 vCPUs (AMD EPYC, Intel Xeon).", "r²SCAN bands and permittivity of a strained layer in the DFT code, 2 runs (20 atoms): 82 to 454 s each on 16 vCPUs (AMD EPYC, Intel Xeon).", "r²SCAN, HSE06, dielectric-dependent hybrid and spin–orbit levels of a strained layer in the DFT code, 2 runs (20 atoms): 121 to 174 s each on 16 vCPUs (AMD EPYC).", "r²SCAN relaxation of the superlattice (120 atoms): 685 s on 16 vCPUs (Intel Xeon)."]}